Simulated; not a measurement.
{"formula": "K3Cu8Se6", "space_group": "C2/m", "property": "plasma frequency and Fermi velocity", "method": {"name": "r²SCAN", "program": "The DFT code and BoltzTraP2 26.3.1", "known_error": "In our tests on 28 metals, its plasma frequencies missed the measured ones by 13% in the median and were mostly too high, most of all in the magnets Fe and FeSn, at 1.7 and 2.6 times the measured."}, "notes": ["BoltzTraP2 interpolated the bands from 1231 irreducible k-points. The sums over the Fermi surface are at 300 K, without spin–orbit coupling. The plasma frequency is Drude's, unscreened. All electrons are taken to have one mean free path λ, which isn't calculated. Correlations that make electrons heavier are left out."], "structure": {"cell": {"a": 17.939, "b": 3.955, "c": 10.082, "beta": 105.69}, "sites": [["K", "2a", 0, 0, 0], ["K", "4i", 0.1901, 0, 0.2987], ["Cu", "4i", 0.0174, 0, 0.6364], ["Cu", "4i", 0.1979, 0, 0.9112], ["Cu", "4i", 0.3953, 0, 0.2183], ["Cu", "4i", 0.4217, 0, 0.4707], ["Se", "4i", 0.1566, 0, 0.6477], ["Se", "4i", 0.3413, 0, 0.9769], ["Se", "4i", 0.4612, 0, 0.7135]], "relaxed_in": "r²SCAN", "starting_structure": "a measured one from the Crystallography Open Database"}, "values": {"plasma_frequency_eV": 1.55, "rms_fermi_velocity_1e5_m_per_s": 2.39, "resistivity_times_mean_free_path_1e-16_ohm_m2": 51.7, "lowest_plasma_frequency_eV": 0.49, "highest_plasma_frequency_eV": 2.22, "resistivity_times_mean_free_path_along_best_axis_1e-16_ohm_m2": 27.6, "resistivity_times_mean_free_path_along_worst_axis_1e-16_ohm_m2": 393}, "ground_state": {"method": "r²SCAN", "program": "dft", "energy_above_hull_meV_per_atom": 14, "magnetic_order": "none"}, "notes_on_the_results": {"notes": ["The plasma frequency is 2.22 eV along b, 1.43 at 26° from [101] and 0.49 at 6° from [10−1], with a root mean square of 1.55. On their own k-mesh, these sums have 0.33 states per eV and atom at the Fermi level.", "The resistivity times λ is 27.6 × 10⁻¹⁶ Ω m² along b, 51.9 at 25° from [101] and 393 at 7° from [10−1], with a harmonic mean of 51.7."]}, "run_times": {"this_property": ["r²SCAN single point with band energies, 8 runs (17 atoms, 144 k-points): from 26 s (bands at 69 k-points) to 64 s (bands at 320 k-points) on 16 vCPUs (AMD EPYC), summing to 6.9 min.", "BoltzTraP2, band interpolation and Boltzmann transport, 4 runs (17 atoms, 6 bands): from 2 s (69 irreducible k-points) to 7 s (1,231 irreducible k-points) on 4 vCPUs (AMD EPYC), summing to 14 s.", "Together these used 1.9 vCPU-hours."]}}